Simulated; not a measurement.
{"compound": "Ti(C11H23N2)2Cl2", "formula": "C22H46Cl2N4Ti", "g_per_mol": 485.4, "ligands_with_charges_guessed_from_their_bond_lengths": {"C11H23N2": "CCCCC(=NC(C)C)[N-]C(C)C, bound by 2 N", "Cl": "[Cl-], bound by 1 Cl"}, "crystal": "The start is a measured structure (at 293 K, Ren et al., 2013, doi:10.1021/om400458r; COD 4081123). As it's used here, it's in Pccn and is made of molecules, with 4 C22H46Cl2N4Ti in a primitive cell.", "method": "Plane-wave PAW DFT in VASP 6.6.1, at 520 eV, without spin–orbit coupling. rev-vdW-DF2 relaxed the crystal, with its cell and in its starting symmetry unless a mode at Γ proved clearly unstable, and the free molecule. r²SCAN-D4, r²SCAN+rVV10 and, in all but the dearest crystals, PBE0-D4 are single points on those structures. The compound is taken to stay this crystal and to evaporate whole: melting, other crystal forms, the loss of a ligand and decomposition weren't calculated, so a value doesn't show that it can be sublimed. Each molecule is in a cube that keeps it over 9 Å from its images, with a dipole correction. The crystal's k-mesh is 2×1×1 for its energies, in a primitive cell of 10.8×15.5×15.6 Å, and repeats over at least 10.5 Å for its relaxation. PBE0's exact exchange is cut off at 7 Å in both phases. No larger or smaller molecule was tried in the vapour. Its vibrations weren't calculated, so it has no vapour pressure, and the crystal's stability is untested.", "known_errors": ["In a check against measurements, rev-vdW-DF2 met our marks for enthalpies and temperatures, but missed our mark for changes between like compounds. They're mostly halides, carbonyls, cyclopentadienyls and β-diketonates, with no amide or alkoxide. Some vibrations, single points and gases' shapes were redone after its first scores.", "On 69 measured crystals the enthalpy's mean error was 13% in rev-vdW-DF2, 13% in r²SCAN-D4, 19% in r²SCAN+rVV10 and 11% in PBE0-D4, with biases of +8%, +3%, +17% and +3%. Part of that is the measurements', as two of one compound differ by 13% on average, in the 39 that have several. In rev-vdW-DF2 the change between 92 like pairs was off by 14 kJ/mol (81% of its mean size), with the right sign in 40 of the 53 changes of 10 kJ/mol or more.", "On 29, the kelvins at which a measured pressure is reached were off by 8%, 12%, 8% and 12%, in that order of methods, and the pressures by a mean 1.0, 1.6, 1.0 and 1.7 powers of ten. For the 16 metal-organics, hypothetical packings included, log10 of the calculated pressure over the measured one averaged +1.2, +1.9, +0.1 and +2.4, and 9 M(acac)3's entropies of sublimation were 12 to 20% too high, which r²SCAN+rVV10's high enthalpies offset.", "Hypothetical packings were off by 24% in 25 enthalpies and 15% in 6 temperatures, in rev-vdW-DF2. The worst temperature, ZrBr4's, was off by -44%.", "A second DFT program, our DFT code, repeated 44 early crystals' static energies on the same structures. It differed by a mean 1.5% in r²SCAN+rVV10, but was always lower in rev-vdW-DF2: by 4 to 7% for compounds with carbon, and by up to 18% for halides.", "In small crystals, 680 eV (six tested) or finer grids (five) moved the static energies by 0.6% at most. Another 3 Å on the least vacuum and the mesh's least repeat (eleven) moved them by up to 0.3%, or 2% in SbI3. A larger cell for the vibrations moved six crystals' entropies by up to 1.6%, and their lowest optical modes by up to 7%, but in 39 whose first cell had forces of over 0.04 eV/Å it moved the entropy by up to 6%, and in 17 of those a low mode by 10 to 58%. ", "For a random 30 early molecules of over 35 atoms, a longer search of the gas's shapes, from another seed, gained at most 0.6 kJ/mol (0.3% of the static energy). "], "spin": {"net_unpaired_electrons": "0", "about": "The lowest that was found in r²SCAN, for the molecule in its starting shape. It's held in both phases, with the crystal's molecules parallel.", "others_in_kJ_per_mol_above_it": {"2": 211}}, "sublimation": [{"change": "Ti(C11H23N2)2Cl2, crystal → Ti(C11H23N2)2Cl2, gas", "static_energy_kJ_per_mol": {"rev-vdW-DF2": 168.0, "r²SCAN-D4": 143.6, "r²SCAN+rVV10": 169.7, "PBE0-D4": 137.3, "range": "32.4 kJ/mol, 21% of their mean size"}, "enthalpy_at_298_K_kJ_per_mol_guessed_as_2RT_less": {"rev-vdW-DF2": 163.1, "r²SCAN-D4": 138.7, "r²SCAN+rVV10": 164.7, "PBE0-D4": 132.4, "range": "32.3 kJ/mol, 22% of their mean size"}}], "parts_of_the_first_static_energy_kJ_per_mol": {"parting_the_rigid_molecules_in_rev-vdW-DF2": 178.7, "their_relaxing_in_the_gas_in_rev-vdW-DF2": -10.6, "the_D4_term_of_r²SCAN-D4": 91.2, "the_D4_term_of_PBE0-D4": 143.2}, "in_rev-vdW-DF2": {"mean_bonds_Å": {"measured": {"Ti–Cl": 2.309, "Ti–N": 2.067}, "relaxed_crystal": {"Ti–Cl": 2.319, "Ti–N": 2.083}, "gas": {"Ti–Cl": 2.288, "Ti–N": 2.102}}, "crystal": {"density_g_per_cm3": 1.224, "short_contacts_between_molecules_Å": {"H···H": 2.13, "Cl···H": 2.93, "C···H": 2.88}, "space_group": "Pccn", "hall_symbol": "-P 2ab 2ac", "cell_Å_and_degrees": [10.847, 15.62, 15.547, 90.0, 90.0, 90.0], "fractional_sites": "Ti 0.2500 0.7500 0.2782; Cl 0.2042 0.8554 0.3783; N 0.2837 0.8398 0.1803; N 0.4326 0.7749 0.2506; C 0.7660 0.9191 0.0702; C 0.1210 0.8529 0.0720; C 0.1704 0.9757 0.1719; C 0.5937 0.6677 0.2812; C 0.5595 0.7939 0.3798; C 0.6407 0.9193 0.0252; C 0.5445 0.8617 0.0686; C 0.4959 0.8986 0.1542; C 0.2222 0.8992 0.1220; C 0.5557 0.7618 0.2867; C 0.4041 0.8387 0.1951; H 0.8332 0.9594 0.0358; H 0.8040 0.8535 0.0732; H 0.7596 0.9443 0.1362; H 0.1592 0.7991 0.0349; H 0.0768 0.8972 0.0263; H 0.0505 0.8283 0.1164; H 0.2441 0.0097 0.2069; H 0.1019 0.9538 0.2194; H 0.1257 0.0209 0.1275; H 0.5938 0.6448 0.2143; H 0.5298 0.6277 0.3188; H 0.6874 0.6595 0.3074; H 0.5288 0.8609 0.3837; H 0.6536 0.7893 0.4065; H 0.4972 0.7553 0.4200; H 0.6051 0.9855 0.0222; H 0.6524 0.8977 0.9580; H 0.5847 0.7976 0.0801; H 0.4657 0.8518 0.0248; H 0.4517 0.9610 0.1421; H 0.5725 0.9108 0.1989; H 0.2903 0.9228 0.0747; H 0.6226 0.7992 0.2482"}, "gas": {"Ti(C11H23N2)2Cl2": {"search": "The learned potential OrbMol-v2 relaxed 96 shaken starts, with any groups turned, and no other isomer tried. DFT relaxed the shape that it has in the crystal's start, and the potential's lowest. The second ended lower, by 4.6 kJ/mol.", "ligand_atoms_at_bonding_distance": "Ti has 2 Cl and 4 N", "dipole_D": 6.01, "structure_Å": "Ti -0.234 -0.226 1.076; Cl 0.420 0.764 3.033; Cl -1.530 -1.833 2.063; N 1.404 0.621 0.003; N 1.359 -1.481 0.667; N -1.231 -0.455 -0.797; N -1.631 1.219 0.582; C 3.734 -1.349 -3.906; C -1.964 3.055 -4.223; C 0.954 2.515 -1.472; C 2.229 2.842 0.695; C 1.060 -3.931 0.677; C 2.058 -2.735 2.673; C -0.074 -1.666 -2.573; C -2.074 -2.694 -1.404; C -1.567 3.442 1.652; C -3.175 1.659 2.455; C 3.562 -0.540 -2.622; C -2.251 1.803 -3.397; C 3.910 -1.348 -1.372; C -3.136 2.094 -2.184; C 3.612 -0.606 -0.052; C -3.328 0.880 -1.252; C 1.932 1.894 -0.472; C 1.913 -2.751 1.147; C -1.417 -1.399 -1.892; C -2.435 2.249 1.249; C 2.127 -0.472 0.198; C -2.061 0.536 -0.503; H 3.497 -0.749 -4.797; H 3.069 -2.228 -3.907; H 4.769 -1.714 -4.013; H -1.342 2.826 -5.101; H -1.430 3.808 -3.621; H -2.896 3.517 -4.585; H 0.820 1.856 -2.344; H 1.330 3.488 -1.825; H -0.028 2.663 -0.998; H 1.312 3.065 1.257; H 2.651 3.788 0.318; H 2.947 2.391 1.396; H 1.506 -4.876 1.023; H 0.996 -3.961 -0.421; H 0.042 -3.857 1.086; H 2.682 -1.889 3.001; H 2.522 -3.670 3.024; H 1.072 -2.630 3.150; H 0.342 -0.737 -2.992; H -0.194 -2.394 -3.391; H 0.647 -2.067 -1.843; H -3.048 -2.488 -0.933; H -1.443 -3.191 -0.655; H -2.231 -3.383 -2.249; H -1.073 3.887 0.775; H -0.795 3.131 2.370; H -2.192 4.216 2.125; H -3.805 0.808 2.154; H -3.817 2.423 2.921; H -2.456 1.297 3.205; H 4.198 0.363 -2.660; H 2.520 -0.184 -2.549; H -2.741 1.040 -4.030; H -1.299 1.360 -3.057; H 4.981 -1.616 -1.394; H 3.351 -2.301 -1.391; H -2.698 2.931 -1.610; H -4.128 2.439 -2.527; H 4.082 0.388 -0.068; H 4.060 -1.150 0.794; H -4.120 1.092 -0.517; H -3.668 0.011 -1.835; H 2.878 1.707 -1.011; H 2.919 -2.882 0.709; H -2.082 -0.940 -2.647; H -3.190 2.622 0.533"}}}, "run_times": ["r²SCAN single point on a molecule, to choose its spin, in VASP, 2 runs (75 atoms): 53 to 82 s each on 32 vCPUs (AMD EPYC, Intel Xeon).", "rev-vdW-DF2 relaxation of a crystal and its cell in VASP (300 atoms): 2,487 s on 32 vCPUs (AMD EPYC).", "single points on a crystal, up to r²SCAN+rVV10, in VASP (300 atoms): 1,221 s on 32 vCPUs (AMD EPYC).", "single points on a crystal, up to PBE0, in VASP (300 atoms): 5,084 s on 32 vCPUs (AMD EPYC).", "rev-vdW-DF2 single point on a molecule in its crystal's shape, in VASP (75 atoms): 162 s on 32 vCPUs (AMD EPYC).", "a search of a molecule's shapes, with the learned potential OrbMol-v2 (75 atoms): 597 s on 8 vCPUs (Intel Xeon).", "rev-vdW-DF2 relaxation of a molecule in VASP, 2 runs (75 atoms): 1,205 to 1,800 s each on 32 vCPUs (AMD EPYC).", "single points on a molecule, up to r²SCAN+rVV10, in VASP (75 atoms): 490 s on 32 vCPUs (AMD EPYC).", "single points on a molecule, up to PBE0, in VASP (75 atoms): 379 s on 32 vCPUs (Intel Xeon)."]}